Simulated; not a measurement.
{"material": "amorphous SiO₂/largely crystalline HfO₂ with an oxide layer of 50% Gd and 50% La, at 10.9×10¹⁴ cations/cm²", "family": "thinner and thicker dipole layers between amorphous silica and largely crystalline hafnia", "design": {"dopant": "Gd", "codopant": "La", "share": 50, "cations": 12}, "added_cations_1e14_per_cm2": {"Gd": 5.44, "La": 5.44}, "method": "Learned potentials made this structure. NEP89 quenched the two films, and PET-MAD relaxed them, and then, with every mass set to 25 u, melted the middle of the stack at 5000 K, held it at 3200 K for 4.5 ps, cooled it to 1400 K in 9 ps and then to 100 K, and relaxed it. r²SCAN in VASP at 420 eV (PAW, Γ point, dipole correction) then relaxed it for up to 12 steps, towards 0.12 eV/Å. Atoms tagged 0 stayed where the potentials put them, and those tagged 2 moved as one body. A threshold shift is the vacuum step of a blank, which is the same stack with a layer of HfO₂, less this stack's. The learned potential is poor for open 4f shells, so it melted Y in place of Gd, and only the DFT relaxation tells the two apart. There Gd is trivalent, with its 4f electrons held in the core, so their levels are left out of the gap. Our DFT code has no PAW file of Eu, Gd or Yb with 4f in the core, so VASP calculated these cells. The undoped ones are our DFT code's. The blank's layer has as many cations as this one. What HSE06 adds to the blank is taken from a blank with eight. No cell was tested for whether bonds still join the silica to the hafnia.", "check_against_measurements": "At this dose the method failed its check. With La, Al and Y, mean shifts from the blank were 0.37 V off, where predicting no shift gives 0.29, though the three came out in the measured order. From the stack with no layer, which wasn't the check's zero, they were 0.20 V off. The measured values were interpolated or scaled from other doses, and the other elements and quantities are unchecked at this one. Measured with Gd alone, in other stacks: about −0.35 V from a cap of unknown dose, though +0.11 V without the gate's silicon overlayer (Caraveo-Frescas et al., Applied Physics Letters, 2012). Measured with La alone, in other stacks: −55 mV for each 10¹⁴/cm² (Suarez-Segovia et al., IEEE Electron Device Letters), and −0.35 V from a cap of unknown dose (Sato et al., VLSI Symposium 2008).", "limits": "There is no silicon channel, gate metal or fixed charge, and the layer was put at the interface by hand. The potentials have no explicit long-range electrostatics. PET-MAD's energies favour large dipoles more than r²SCAN's do, so it probably exaggerates differences between layers. The slab's free faces can set its gap. The melt's height is fixed by an assumed volume for each oxide, which the added thickness mostly repeats.", "note": "This is one small glass. Its step scatters from glass to glass by 0.6 to 1.2 V, depending on the layer, so only the mean of many is a prediction. A state's shares are of its weight inside VASP's PAW spheres, and another division would give other shares.", "zero_of_the_shifts": "The blank only adds HfO₂ to HfO₂, which should shift nothing, yet its vacuum step lies 0.41 ± 0.05 V from that of the stack with no layer, for an unknown cause. So the zero of these shifts is unsure by about that much, and those from the blank were mostly more negative than the measured ones.", "threshold_shift_of_all_cells_V": {"mean": -0.717, "standard_error": 0.077, "cells": 127, "mean_from_the_stack_with_no_layer": -0.307}, "r2SCAN": {"vacuum_step_hafnia_less_silica_eV": 0.126, "slab_gap_eV": 3.926, "highest_filled_state_shares": {"O": 0.95, "Si": 0.0, "Hf": 0.05, "La": 0.0, "Gd": 0.0}, "lowest_empty_state_shares": {"O": 0.33, "Si": 0.13, "Hf": 0.01, "La": 0.32, "Gd": 0.21}, "threshold_shift_V": -2.171, "largest_force_left_eV_per_angstrom": 0.209, "dopants": {"Gd": {"effective_coordination_number": 5.39, "oxygen_bond_angstrom": 2.299, "share_of_its_oxygens_on_Si": 0.4, "share_of_its_oxygens_on_Hf": 0.47}, "La": {"effective_coordination_number": 4.75, "oxygen_bond_angstrom": 2.402, "share_of_its_oxygens_on_Si": 0.46, "share_of_its_oxygens_on_Hf": 0.35}}, "Si_O_Si_bridges": 41, "oxygens_on_one_Si": 14, "O_O_bonds": 0}, "structure_from_the_learned_potentials": {"cell_angstrom": [10.5, 10.5, 31.0], "elements": "O O O O Si O O Si O O O Si O O Si O O Si O O O O O O O O O O Si O Si O Si O O Si O Si O O O O Si O Si O O Si O O Si Si Si O O Si O O O O O Si Si O Si Si O Si Si Si O O O O O O O O O O Hf Hf Hf Hf Hf O Hf O O Hf Hf O O O O O O O O Hf O O O Hf Hf O Hf O O Hf Hf O Hf O O Hf O O O O O O Hf O O Hf Hf Hf O O Hf Hf Hf O Hf O O O O O O O O O La La Gd Gd O Gd O La O O La La O Gd O O Gd O Gd La O O O O O O O O O O", "tags": "010000101011000010001100101101100111011101101010101010001111111000110110212121212221211122121222221122121221111222212111122112112111222211111221111111111111111111111111111111", "positions_angstrom": [[1.927, 1.31, 7.803], [6.655, 10.043, 12.177], [3.949, 4.829, 6.032], [0.362, 1.265, 5.682], [1.901, 1.433, 6.17], [4.692, 8.739, 5.548], [9.703, 5.95, 11.841], [2.369, 4.428, 6.162], [10.39, 0.366, 14.1], [0.579, 6.617, 7.606], [1.154, 6.588, 13.476], [7.135, 3.98, 17.047], [9.398, 4.539, 7.383], [5.057, 4.369, 8.232], [8.849, 8.543, 6.227], [2.846, 0.21, 5.656], [1.062, 9.552, 12.28], [0.757, 1.27, 8.919], [10.086, 7.746, 5.506], [2.122, 8.178, 6.027], [7.933, 4.256, 10.999], [1.263, 4.24, 12.029], [7.41, 8.107, 5.594], [7.438, 3.297, 8.608], [2.916, 3.591, 10.024], [5.612, 6.641, 6.841], [4.861, 7.976, 9.711], [2.367, 8.072, 10.537], [5.364, 5.053, 6.802], [0.088, 1.797, 16.353], [9.556, 1.258, 15.198], [6.166, 9.104, 7.666], [8.04, 3.655, 7.131], [3.921, 5.796, 10.388], [0.428, 4.992, 9.71], [8.807, 8.28, 9.434], [9.86, 1.13, 8.115], [1.432, 10.452, 13.626], [2.86, 1.362, 17.112], [0.623, 2.465, 10.001], [2.357, 2.89, 5.608], [7.94, 9.574, 9.916], [8.199, 5.886, 11.269], [6.804, 4.389, 6.32], [1.344, 3.845, 10.426], [1.598, 4.3, 7.617], [4.386, 7.573, 12.311], [5.981, 8.136, 6.358], [7.281, 1.628, 10.679], [1.528, 5.65, 5.407], [4.334, 4.389, 9.715], [9.491, 1.085, 6.528], [7.035, 3.154, 10.164], [8.904, 10.156, 6.076], [3.611, 9.394, 7.854], [0.962, 7.053, 6.088], [9.989, 4.731, 14.127], [10.254, 8.37, 10.174], [8.11, 6.877, 9.981], [1.17, 10.458, 9.801], [7.208, 6.226, 12.498], [6.825, 0.035, 10.633], [3.839, 7.385, 10.837], [8.875, 8.168, 7.802], [4.966, 9.235, 8.745], [0.256, 5.11, 8.121], [5.474, 3.547, 10.531], [0.31, 5.385, 12.882], [3.306, 9.262, 6.254], [1.112, 9.109, 10.708], [5.454, 10.472, 9.72], [8.444, 2.309, 6.308], [2.482, 6.573, 25.531], [2.525, 0.21, 21.965], [2.478, 1.324, 25.534], [6.481, 2.47, 16.672], [5.98, 9.013, 25.59], [9.699, 10.417, 18.263], [4.227, 1.363, 23.58], [2.452, 1.171, 13.389], [9.48, 5.202, 24.06], [4.23, 2.616, 25.164], [0.731, 7.865, 25.161], [2.464, 4.182, 20.101], [7.729, 7.866, 25.161], [4.124, 5.495, 19.942], [0.682, 6.759, 21.449], [7.786, 8.213, 19.735], [7.729, 1.366, 23.579], [0.73, 2.615, 25.162], [0.695, 1.614, 21.49], [2.48, 9.014, 25.593], [0.804, 5.43, 19.845], [0.731, 4.087, 23.773], [0.726, 1.364, 23.578], [2.48, 3.765, 25.591], [9.478, 6.57, 25.532], [7.727, 6.615, 23.577], [2.445, 5.405, 21.884], [2.539, 9.417, 20.32], [5.978, 6.572, 25.531], [9.48, 3.761, 25.585], [4.203, 2.947, 19.66], [2.482, 10.452, 24.065], [9.501, 9.411, 20.181], [5.98, 1.323, 25.534], [5.98, 5.202, 24.06], [9.484, 2.68, 21.452], [9.482, 5.468, 21.87], [7.661, 1.635, 21.462], [4.216, 1.603, 21.436], [7.729, 9.339, 23.774], [5.98, 10.452, 24.064], [9.48, 9.01, 25.585], [5.98, 3.764, 25.588], [5.946, 9.446, 20.135], [4.228, 6.613, 23.574], [9.473, 7.966, 21.656], [5.921, 5.455, 21.894], [7.706, 0.192, 20.048], [5.907, 2.773, 21.669], [4.23, 4.086, 23.774], [4.229, 7.864, 25.162], [5.981, 7.976, 21.577], [2.174, 9.558, 18.109], [7.73, 2.616, 25.162], [7.75, 6.837, 21.41], [5.928, 4.229, 20.16], [4.23, 9.337, 23.775], [9.518, 0.169, 21.876], [1.048, 0.875, 18.083], [4.227, 6.833, 21.47], [9.481, 10.452, 24.062], [0.734, 9.338, 23.775], [2.48, 5.201, 24.061], [7.729, 4.088, 23.772], [5.964, 0.223, 21.887], [5.369, 9.647, 14.917], [4.201, 7.728, 16.785], [7.595, 5.47, 19.939], [0.891, 0.206, 20.073], [9.48, 1.32, 25.534], [0.729, 6.613, 23.577], [7.459, 2.757, 19.69], [10.375, 7.866, 14.911], [2.446, 6.976, 18.068], [4.065, 3.172, 17.294], [3.589, 9.807, 16.3], [5.791, 3.048, 13.647], [7.662, 4.317, 13.869], [2.485, 7.942, 21.724], [6.5, 7.712, 16.92], [1.874, 9.45, 14.852], [4.165, 8.167, 19.786], [6.613, 1.002, 14.296], [3.47, 3.236, 13.343], [7.098, 5.011, 15.778], [6.183, 8.178, 13.347], [2.495, 4.53, 17.965], [0.766, 8.152, 19.866], [7.708, 0.932, 17.945], [8.696, 3.88, 17.558], [9.364, 4.16, 19.834], [0.691, 4.244, 16.305], [0.887, 2.63, 19.324], [8.379, 0.329, 15.83], [8.669, 2.374, 14.39], [5.93, 4.533, 18.029], [6.182, 9.79, 18.016], [2.419, 2.727, 21.553], [7.735, 7.851, 15.002], [4.217, 0.193, 20.005], [0.669, 6.582, 16.528], [2.916, 3.762, 15.339]]}, "structure_after_r2SCAN": {"cell_angstrom": [10.5, 10.5, 31.0], "elements": "O O O O Si O O Si O O O Si O O Si O O Si O O O O O O O O O O Si O Si O Si O O Si O Si O O O O Si O Si O O Si O O Si Si Si O O Si O O O O O Si Si O Si Si O Si Si Si O O O O O O O O O O Hf Hf Hf Hf Hf O Hf O O Hf Hf O O O O O O O O Hf O O O Hf Hf O Hf O O Hf Hf O Hf O O Hf O O O O O O Hf O O Hf Hf Hf O O Hf Hf Hf O Hf O O O O O O O O O La La Gd Gd O Gd O La O O La La O Gd O O Gd O Gd La O O O O O O O O O O", "tags": "010000101011000010001100101101100111011101101010101010001111111000110110212121212221211122121222221122121221111222212111122112112111222211111221111111111111111111111111111111", "positions_angstrom": [[1.927, 1.31, 7.803], [6.643, 9.896, 12.072], [3.949, 4.829, 6.032], [0.362, 1.265, 5.682], [1.901, 1.433, 6.17], [4.692, 8.739, 5.548], [9.638, 5.919, 11.771], [2.369, 4.428, 6.162], [10.508, 0.49, 13.69], [0.579, 6.617, 7.606], [0.928, 6.672, 13.514], [7.028, 3.544, 16.744], [9.398, 4.539, 7.383], [5.057, 4.369, 8.232], [8.849, 8.543, 6.227], [2.846, 0.21, 5.656], [1.197, 9.392, 12.181], [0.757, 1.27, 8.919], [10.086, 7.746, 5.506], [2.122, 8.178, 6.027], [7.895, 4.232, 10.954], [1.264, 4.318, 11.996], [7.41, 8.107, 5.594], [7.438, 3.297, 8.608], [2.898, 3.567, 10.03], [5.612, 6.641, 6.841], [4.891, 7.971, 9.704], [2.372, 8.009, 10.345], [5.364, 5.053, 6.802], [-0.074, 1.472, 16.124], [9.506, 1.067, 14.824], [6.166, 9.104, 7.666], [8.04, 3.655, 7.131], [3.91, 5.773, 10.306], [0.414, 4.992, 9.697], [8.808, 8.269, 9.418], [9.86, 1.13, 8.115], [1.52, 10.328, 13.496], [2.742, 0.99, 16.9], [0.623, 2.462, 10.004], [2.357, 2.89, 5.608], [7.97, 9.592, 9.841], [8.148, 5.879, 11.185], [6.804, 4.389, 6.32], [1.323, 3.857, 10.423], [1.598, 4.3, 7.617], [4.29, 7.514, 12.262], [5.981, 8.136, 6.358], [7.269, 1.59, 10.68], [1.528, 5.65, 5.407], [4.319, 4.355, 9.695], [9.491, 1.085, 6.528], [7.012, 3.11, 10.148], [8.904, 10.156, 6.076], [3.611, 9.394, 7.854], [0.962, 7.053, 6.088], [9.94, 4.565, 13.974], [10.253, 8.319, 10.135], [8.079, 6.867, 9.9], [1.146, 10.427, 9.751], [7.116, 6.205, 12.367], [6.835, -0.012, 10.581], [3.814, 7.352, 10.767], [8.875, 8.168, 7.802], [4.966, 9.235, 8.745], [0.256, 5.11, 8.121], [5.443, 3.477, 10.483], [0.238, 5.417, 12.855], [3.306, 9.262, 6.254], [1.135, 9.044, 10.619], [5.451, 10.487, 9.684], [8.444, 2.309, 6.308], [2.318, 6.113, 25.071], [2.34, -0.237, 21.517], [2.314, 0.864, 25.074], [6.409, 2.059, 16.305], [5.816, 8.553, 25.129], [9.598, 9.791, 17.742], [4.063, 0.903, 23.119], [2.645, 0.946, 13.182], [9.317, 4.742, 23.599], [4.067, 2.156, 24.703], [0.568, 7.405, 24.701], [2.31, 3.738, 19.729], [7.565, 7.406, 24.701], [3.974, 5.067, 19.522], [0.525, 6.313, 21.016], [7.607, 7.731, 19.222], [7.566, 0.906, 23.118], [0.567, 2.155, 24.702], [0.536, 1.152, 21.056], [2.317, 8.554, 25.133], [0.661, 4.978, 19.463], [0.568, 3.627, 23.313], [0.562, 0.905, 23.117], [2.317, 3.305, 25.131], [9.315, 6.11, 25.071], [7.564, 6.156, 23.116], [2.301, 4.951, 21.458], [2.363, 8.969, 19.911], [5.815, 6.112, 25.071], [9.317, 3.301, 25.124], [4.057, 2.527, 19.307], [2.319, 9.992, 23.604], [9.371, 8.94, 19.733], [5.816, 0.863, 25.074], [5.816, 4.742, 23.6], [9.312, 2.197, 21.056], [9.307, 5.026, 21.434], [7.514, 1.153, 21.015], [4.051, 1.167, 21.01], [7.566, 8.879, 23.313], [5.816, 9.992, 23.604], [9.317, 8.55, 25.124], [5.817, 3.304, 25.128], [5.773, 9.024, 19.732], [4.064, 6.153, 23.114], [9.288, 7.507, 21.176], [5.764, 5.001, 21.464], [7.589, -0.297, 19.599], [5.764, 2.299, 21.269], [4.066, 3.627, 23.314], [4.066, 7.404, 24.701], [5.846, 7.525, 21.126], [2.053, 9.11, 17.768], [7.567, 2.156, 24.702], [7.587, 6.38, 20.972], [5.771, 3.749, 19.79], [4.066, 8.877, 23.314], [9.368, -0.303, 21.427], [0.935, 0.439, 17.679], [4.087, 6.391, 21.043], [9.318, 9.992, 23.602], [0.57, 8.878, 23.315], [2.317, 4.742, 23.601], [7.566, 3.628, 23.312], [5.816, -0.232, 21.432], [5.248, 9.706, 14.624], [4.238, 7.244, 16.426], [7.409, 5.036, 19.498], [0.692, -0.253, 19.633], [9.317, 0.86, 25.074], [0.566, 6.153, 23.117], [7.287, 2.285, 19.272], [10.182, 7.868, 15.107], [2.426, 6.54, 17.692], [3.904, 2.818, 16.875], [3.77, 9.473, 16.247], [5.712, 3.032, 13.388], [7.622, 4.242, 13.635], [2.336, 7.472, 21.277], [6.483, 6.897, 16.972], [1.764, 9.413, 14.831], [4.028, 7.743, 19.384], [6.497, 0.956, 13.98], [3.408, 3.065, 13.046], [6.964, 4.706, 15.594], [6.08, 8.07, 13.388], [2.336, 4.118, 17.63], [0.616, 7.712, 19.475], [7.587, 0.356, 17.456], [8.592, 3.503, 17.208], [9.228, 3.7, 19.456], [0.467, 3.935, 16.082], [0.724, 2.174, 18.949], [8.398, -0.051, 15.263], [8.591, 2.262, 14.191], [5.79, 4.087, 17.691], [5.918, 9.362, 17.624], [2.255, 2.264, 21.142], [7.621, 7.496, 15.096], [4.048, -0.246, 19.59], [0.449, 6.273, 16.435], [2.743, 3.514, 15.038]]}, "run_times": ["melt and quench of 2 cells with the learned potential PET-MAD, 64 runs (174 atoms): 2,532 to 4,941 s each on 4 vCPUs (AMD EPYC, Intel Xeon).", "r²SCAN relaxation in VASP, 127 runs (174 atoms): 2,236 to 8,205 s each on 16 vCPUs (AMD EPYC, Intel Xeon).", "HSE06 single point in VASP, 4 runs (174 atoms): 1,864 to 2,504 s each on 16 vCPUs (AMD EPYC, Intel Xeon)."]}